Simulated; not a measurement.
{"formula": "Sr2BiInO6", "space_group": "P2_1/c", "property": "effective masses", "method": {"name": "r²SCAN without spin–orbit coupling or phonons, as the bare bands' conductivity masses, averaged over each edge's carriers at 300 K", "program": "The DFT code and BoltzTraP2 26.3.1", "known_error": "In our tests against HSE06 with spin–orbit coupling, r²SCAN's mean masses were 8% off for the electrons of 12 semiconductors and 13% off for the holes of nine, which were mostly too light."}, "notes": ["A carrier's mass is the harmonic mean over directions.", "The distance to the next band is the least at one k-point, among the states within 0.1 eV of the edge.", "Coordinates of k are in the reciprocal axes of the conventional cell.", "The remaining notes are on the crystal's structure and ground state.", "The gap of an oxide of Zn, Cd, In or tetravalent Sn in r²SCAN is often half the real one."], "caution": "Some of these results are doubtful; see the notes after them.", "structure": {"cell": {"a": 5.822, "b": 5.909, "c": 10.103, "beta": 125.15}, "sites": [["Sr", "4e", 0.2604, 0.0422, 0.7506], ["Bi", "2a", 0, 0, 0], ["In", "2d", 0.5, 0, 0.5], ["O", "4e", 0.1608, 0.0275, 0.2467], ["O", "4e", 0.249, 0.7119, 0.0464], ["O", "4e", 0.334, 0.2047, 0.0443]], "relaxed_in": "r²SCAN", "starting_structure": "a calculated one from the Alexandria database"}, "values": {"electron_mass_mₑ": 0.54, "electron_masses_by_direction_mₑ": {"along b": 0.45, "at 3° from the normal to the ab plane": 0.55, "at 3° from a": 0.64}, "electron_density_of_states_mass_mₑ": 0.53, "effective_density_of_conduction_states_at_300_K_per_cm3": 9.7e+18, "conduction_bottom_at": "Γ", "distance_to_the_next_conduction_band_eV": 1.81, "hole_mass_mₑ": 2.8, "hole_masses_by_direction_mₑ": {"at 9° from a": 2.5, "along b": 2.7, "at 9° from the normal to the ab plane": 3.2}, "hole_density_of_states_mass_mₑ": 4.3, "effective_density_of_valence_states_at_300_K_per_cm3": 2.3e+20, "valence_top_at": "zone-boundary point k = (0.5, 0.5, −0.5)", "distance_to_the_next_valence_band_eV": 0.0}, "ground_state": {"method": "r²SCAN", "program": "dft", "energy_above_hull_meV_per_atom": 0, "magnetic_order": "none"}, "notes_on_the_results": {"notes": ["Two bands meet at the valence top.", "HSE06 puts the valence top at Γ, so the holes' masses may differ from these.", "The remaining notes are on the crystal's structure and ground state.", "Learned potentials relaxed some other structures of this formula and put them higher, and DFT didn't calculate them, so one may still be lower."]}, "run_times": {"this_property": ["r²SCAN single point with band energies, 6 runs (20 atoms, 36 k-points): from 11 s (bands at 63 k-points) to 22 s (bands at 320 k-points) on 16 vCPUs (AMD EPYC), summing to 99 s.", "BoltzTraP2, band interpolation and Boltzmann transport (20 atoms, 11 bands, 611 irreducible k-points): 42 s on 4 vCPUs (Intel Xeon).", "Together these used 29 vCPU-minutes."]}}